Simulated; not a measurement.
{"formula": "LuVO4", "space_group": "I4_1/a", "property": "Seebeck coefficient against doping and temperature", "of": {"carriers": "holes"}, "method": {"name": "Boltzmann equation at a constant relaxation time, on r²SCAN's bands with spin–orbit coupling", "program": "The DFT code and BoltzTraP2 26.3.1"}, "notes": ["r²SCAN puts lutetium's filled 4f level too high, which may make the holes too heavy. In our tests on 66 wide-gap oxides of Lu, their conductivity mass in r²SCAN was typically 1.5 times that on HSE06's bands, and in 20 it was over twice that.", "BoltzTraP2 interpolated the bands from 104 k-points that symmetry leaves distinct, and misses further points near the edges by about 1 meV.", "Each mass is that of one parabolic band with as many holes and the same conductivity or Seebeck coefficient.", "The values without an axis are for grains of all orientations side by side.", "While one sign of carrier conducts, the coefficient depends on how the relaxation time changes with energy, and not on its length. The second set of values has scattering in proportion to the density of states, which in doped crystals missed measurements by more, nearly always falling short, and sometimes had the wrong sign.", "Doping only moves the Fermi level in the static crystal's bands, which is crude at 10²¹ per cm³. Phonon drag and polarons are left out, and whether the crystal can be so doped or so heated isn't calculated.", "The remaining notes are on the crystal's structure and ground state.", "A real form can lie above another if it is made at high pressure or temperature. DFT can also misrank two forms, as r²SCAN puts rutile above anatase, and hcp Co above bcc.", "In our tests on thirteen oxides of pentavalent V, the gap in r²SCAN was from 13% narrower than the measured one to 30% wider, and more often wider."], "caution": "Some of these results are doubtful; see the notes after them.", "values": {"net_doping_per_cm3": [1e+18, 1e+19, 1e+20, 1e+21], "seebeck_coefficient_microvolt_per_K": {"300 K": [725, 527, 332, 156], "600 K": [815, 617, 419, 226], "900 K": [857, 658, 460, 263]}, "seebeck_coefficient_with_scattering_by_density_of_states_microvolt_per_K": {"300 K": [639, 441, 251, 99], "600 K": [751, 552, 356, 170], "900 K": [805, 606, 409, 215]}, "seebeck_coefficient_by_axis_microvolt_per_K": {"a": {"300 K": [727, 529, 334, 159], "600 K": [816, 618, 420, 227], "900 K": [855, 657, 458, 261]}, "c": {"300 K": [712, 513, 317, 127], "600 K": [799, 601, 403, 213], "900 K": [874, 676, 478, 288]}}, "conductivity_over_relaxation_time_1e18_per_ohm_m_s": {"300 K": [0.0081, 0.081, 0.8, 7.5], "600 K": [0.0066, 0.066, 0.66, 6.3], "900 K": [0.0053, 0.053, 0.53, 5.1]}, "conductivity_over_relaxation_time_by_axis_1e18_per_ohm_m_s": {"a": {"300 K": [0.011, 0.11, 1.1, 10], "600 K": [0.0091, 0.091, 0.91, 8.7], "900 K": [0.0073, 0.073, 0.72, 7.0]}, "c": {"300 K": [0.0024, 0.024, 0.24, 2.1], "600 K": [0.0016, 0.016, 0.16, 1.5], "900 K": [0.0013, 0.013, 0.13, 1.2]}}, "fermi_level_below_the_valence_band_top_eV": {"300 K": [-0.15, -0.09, -0.02, 0.05], "600 K": [-0.36, -0.24, -0.12, 0.01], "900 K": [-0.6, -0.42, -0.24, -0.06]}, "conductivity_mass_in_electron_masses": {"300 K": [3.5, 3.5, 3.5, 3.7], "600 K": [4.3, 4.3, 4.3, 4.5], "900 K": [5.3, 5.3, 5.4, 5.6]}, "seebeck_mass_in_electron_masses": {"300 K": [6.0, 6.0, 6.1, 6.4], "600 K": [6.0, 6.0, 6.0, 6.0], "900 K": [5.5, 5.5, 5.5, 5.4]}, "highest_power_factor_over_relaxation_time_1e10_W_per_m_K2_s": {"300 K": 18, "600 K": 32, "900 K": 35}, "doping_at_that_power_factor_per_cm3": {"300 K": 1e+21, "600 K": 1e+21, "900 K": 1e+21}, "seebeck_coefficient_at_that_power_factor_microvolt_per_K": {"300 K": 156, "600 K": 226, "900 K": 263}, "gap_of_these_bands_eV": 2.93}, "structure": {"origin_choice": 2, "cell": {"a": 4.97, "c": 10.991}, "sites": [["Lu", "4a", 0, 0.25, 0.125], ["V", "4b", 0, 0.25, 0.625], ["O", "16f", 0.1502, 0.006, 0.2938]], "relaxed_in": "r²SCAN", "starting_structure": "a calculated one from the Materials Project"}, "ground_state": {"method": "r²SCAN", "program": "dft", "energy_above_hull_meV_per_atom": 21, "magnetic_order": "none"}, "notes_on_the_results": {"notes": ["The bands have a gap of 2.93 eV, against a gap of 2.94 eV without spin–orbit coupling.", "Within 0.3 eV of their top, the valence bands have maxima at Γ (one valley), at Γ (one valley, 0.02 eV lower) and at a point near k = (0, 0, 0.4) (2 valleys, 0.24 eV lower). Here k is in the reciprocal axes of the conventional cell. Valleys with a barrier of under 15 meV between them count as one.", "The highest power factor is sought among the dopings of 10¹⁷ to 10²¹ per cm³ that give the coefficient the carriers' own sign, and leave the Fermi level within 0.5 eV of the gap. At 300, 600 and 900 K it is still rising at one of those limits.", "The remaining notes are on the crystal's structure and ground state.", "The crystal's relaxation began in space group C2/c with 12 atoms in the primitive cell, and ended within 0.03 Å of the higher symmetry of space group I4_1/a.", "The crystal lies 21 meV per atom above another structure of this formula, a measured one (COD 9013518) in space group I4_1/amd."], "on_the_method": {"known_error": "In our only tests with gaps over 1 eV in r²SCAN, on three oxides and TiCoSb, whose gaps reach 2.2 eV, it fell short of all 14 measured coefficients, typically by a third."}}, "run_times": {"this_property": ["r²SCAN+SOC single point with band energies, 2 runs (12 atoms, 75 k-points): 11 s (bands at 49 k-points) and 14 s (bands at 75 k-points) on 16 vCPUs (AMD EPYC).", "BoltzTraP2, band interpolation and Boltzmann transport (12 atoms, 16 bands, 104 irreducible k-points): 11 s on 4 vCPUs (Intel Xeon).", "BoltzTraP2, band interpolation and search for valleys (12 atoms, 16 bands, 104 irreducible k-points): 2 s on 4 vCPUs (Intel Xeon).", "Together these used 7.5 vCPU-minutes."]}}